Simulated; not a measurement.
{"material": "amorphous SiO₂/largely crystalline HfO₂ with an oxide layer of 75% C and 25% Al", "family": "dipole layers between amorphous silica and largely crystalline hafnia", "design": {"dopant": "C", "codopant": "Al", "share": 25}, "added_cations_1e14_per_cm2": {"Al": 1.81, "C": 5.44}, "method": "Learned potentials made this structure. NEP89 quenched the two films, and PET-MAD relaxed them, and then, with every mass set to 25 u, melted the middle of the stack at 5000 K, held it at 3200 K for 4.5 ps, cooled it to 1400 K in 9 ps and then to 100 K, and relaxed it. r²SCAN at 500 eV (PAW, Γ point, dipole correction) then relaxed it for up to 12 steps, towards 0.12 eV/Å. Atoms tagged 0 stayed where the potentials put them, and those tagged 2 moved as one body. The undoped stacks' and crystalline oxides' values were calculated beforehand in the DFT code, with the same PAW files. A threshold shift is the vacuum step of a blank, which is the same stack with a layer of HfO₂, less this stack's. In trials with C alone, no chain of bonds joined the silica to the hafnia in 12 of 16 cells. The shift of such a cell is that of two separate faces with the oxide between them, and not of a bonded gate stack. About half of the carbon was free CO₂.", "check_against_measurements": "This method missed its check: for six elements, differences between mean shifts were 0.32 V off, where 0.25 was allowed and predicting no change gives 0.44. That supports a large change's direction, and not its size. The other quantities are unchecked. Measured with Al alone, in other stacks: +40 mV for each 10¹⁴/cm² (Suarez-Segovia et al., IEEE Electron Device Letters), and +0.12 V for 0.56 nm of its oxide (Zheng et al., IEEE Transactions on Electron Devices, 2022). No measured shift was compared for C.", "limits": "There is no silicon channel, gate metal or fixed charge, and the layer was put at the interface by hand. The potentials have no explicit long-range electrostatics. PET-MAD's energies favour large dipoles more than r²SCAN's do, so it probably exaggerates differences between layers. The slab's free faces can set its gap. The melt's height is fixed by an assumed volume for each oxide, which the added thickness mostly repeats.", "note": "This is one small glass. Its step scatters from glass to glass by 0.6 to 1.2 V, depending on the layer, so only the mean of many is a prediction. A state's shares are as the DFT code divides it among the atoms, and another division would give other shares.", "zero_of_the_shifts": "The blank only adds HfO₂ to HfO₂, which should shift nothing, yet its vacuum step lies 0.26 ± 0.05 V from that of the stack with no layer, for an unknown cause. So the zero of these shifts is unsure by about that much, and those from the blank were mostly more negative than the measured ones.", "threshold_shift_of_all_cells_V": {"mean": -0.354, "standard_error": 0.119, "cells": 121, "mean_from_the_stack_with_no_layer": -0.088}, "r2SCAN": {"vacuum_step_hafnia_less_silica_eV": -0.481, "slab_gap_eV": 4.595, "highest_filled_state_shares": {"O": 0.95, "Si": 0.0, "Hf": 0.05, "C": 0.0, "Al": 0.0}, "lowest_empty_state_shares": {"O": 0.4, "Si": 0.0, "Hf": 0.6, "C": 0.0, "Al": 0.0}, "threshold_shift_V": -1.068, "largest_force_left_eV_per_angstrom": 1.057, "dopants": {"Al": {"effective_coordination_number": 3.92, "oxygen_bond_angstrom": 1.768, "share_of_its_oxygens_on_Si": 0.57, "share_of_its_oxygens_on_Hf": 0.0}, "C": {"effective_coordination_number": 2.32, "oxygen_bond_angstrom": 1.202, "share_of_its_oxygens_on_Si": 0.0, "share_of_its_oxygens_on_Hf": 0.5}}, "Si_O_Si_bridges": 46, "oxygens_on_one_Si": 4, "O_O_bonds": 0}, "structure_from_the_learned_potentials": {"cell_angstrom": [10.5, 10.5, 30.0], "elements": "O O Si O O O O O O O Si O O O Si Si O O Si Si O O Si Si O O Si O Si Si O Si Si Si Si Si O Si Si O Si O Si O O O O O Si O O O O O O Si O O O O O O O Si O O Si O O O O O Hf O O Hf O O O O O Hf Hf Hf O Hf O O O O Hf O O O Hf O O Hf Hf O O O O O O O Hf O O O Hf Hf Hf O O O O O O O O Hf O O O Hf Hf Hf O Hf O Hf O O Hf O O O O Hf Hf Hf O O O O O O C O O C C C O O Al O O O C O O O Al O C", "tags": "01011101001011010000100101111100011100000000010100001111011111011111100021121221221111222221221111221121121221112112212122112112122221121122122111111111111111111111111", "positions_angstrom": [[8.918, 8.432, 8.426], [3.191, 0.06, 12.369], [9.775, 1.052, 7.192], [7.402, 9.736, 10.046], [0.686, 3.199, 15.995], [5.51, 0.446, 11.186], [4.837, 8.443, 8.024], [8.126, 5.961, 13.284], [6.283, 1.078, 8.64], [0.777, 1.049, 6.605], [4.46, 6.862, 11.554], [5.702, 6.305, 5.596], [1.046, 0.117, 10.824], [4.848, 6.717, 10.0], [7.134, 6.383, 6.468], [1.576, 0.08, 12.348], [3.78, 4.45, 5.341], [2.109, 9.531, 5.48], [1.842, 8.138, 6.322], [5.511, 2.351, 7.994], [8.121, 4.176, 15.443], [2.535, 3.349, 7.295], [4.111, 5.93, 5.992], [7.873, 3.624, 10.358], [6.579, 3.515, 7.772], [10.248, 6.808, 12.079], [0.51, 1.351, 9.956], [2.989, 6.157, 11.744], [10.128, 8.407, 12.521], [8.512, 8.567, 10.003], [4.159, 5.885, 7.616], [8.142, 3.76, 7.494], [2.794, 3.078, 8.864], [0.379, 2.806, 12.522], [2.738, 4.548, 11.494], [8.791, 6.151, 11.759], [8.94, 2.442, 6.893], [2.239, 0.499, 6.178], [9.228, 8.556, 6.836], [8.087, 7.658, 6.066], [5.133, 6.892, 8.459], [8.111, 5.044, 6.469], [3.501, 2.99, 6.03], [4.367, 2.756, 9.063], [4.866, 2.257, 6.52], [10.412, 2.45, 10.984], [2.849, 6.98, 5.673], [4.115, 3.776, 11.934], [3.508, 9.333, 8.354], [3.264, 0.193, 7.46], [6.653, 6.576, 8.01], [2.259, 8.384, 7.891], [8.047, 7.093, 10.646], [9.566, 9.067, 11.134], [1.507, 3.986, 12.386], [4.263, 9.91, 11.353], [0.204, 7.961, 6.378], [2.46, 4.29, 9.904], [7.702, 1.993, 10.586], [5.496, 5.937, 12.385], [4.605, 8.424, 11.947], [1.063, 1.423, 13.112], [8.663, 4.085, 9.005], [6.753, 0.709, 10.154], [3.561, 9.705, 9.905], [6.368, 4.195, 10.58], [5.643, 4.326, 12.055], [1.84, 1.869, 9.241], [8.752, 4.555, 11.415], [9.102, 10.183, 6.583], [2.8, 1.732, 5.248], [9.939, 0.973, 8.812], [10.385, 7.995, 24.326], [5.122, 10.409, 21.093], [10.489, 7.525, 19.033], [6.884, 2.747, 24.328], [6.881, 2.402, 19.084], [1.637, 4.04, 24.7], [3.384, 1.272, 22.938], [5.304, 7.9, 20.488], [10.383, 9.247, 22.742], [3.385, 2.746, 24.326], [5.132, 1.197, 19.474], [10.345, 8.95, 20.546], [10.376, 10.359, 19.151], [8.827, 6.223, 19.143], [8.635, 1.602, 24.752], [3.384, 6.523, 22.94], [6.886, 6.522, 22.94], [8.633, 9.29, 24.7], [8.635, 5.41, 23.227], [8.636, 10.41, 21.082], [10.386, 6.524, 22.936], [1.634, 1.6, 24.75], [1.644, 1.139, 19.463], [5.65, 7.058, 17.402], [3.401, 2.33, 19.095], [10.401, 3.708, 20.628], [3.385, 7.996, 24.327], [5.134, 1.6, 24.752], [1.614, 7.878, 20.943], [8.691, 1.13, 17.017], [10.384, 1.273, 22.94], [5.047, 5.154, 21.058], [3.322, 5.076, 19.071], [5.135, 6.85, 24.752], [4.958, 6.316, 19.263], [6.884, 9.246, 22.744], [10.384, 3.997, 22.746], [6.87, 10.386, 19.115], [6.912, 9.119, 20.655], [8.64, 1.206, 19.44], [6.886, 7.995, 24.327], [3.405, 10.38, 19.129], [1.683, 5.128, 21.129], [5.13, 4.041, 24.701], [8.631, 4.042, 24.702], [8.621, 2.621, 20.884], [6.885, 1.273, 22.94], [5.157, 2.63, 20.9], [8.637, 6.85, 24.752], [5.134, 0.16, 23.227], [8.471, 7.874, 20.463], [1.656, 10.378, 21.062], [3.384, 3.996, 22.742], [3.388, 3.731, 20.623], [6.89, 3.841, 20.593], [1.633, 0.16, 23.225], [5.231, 1.764, 16.908], [5.134, 5.41, 23.228], [5.134, 9.29, 24.7], [8.633, 0.161, 23.227], [6.884, 3.995, 22.744], [0.071, 5.054, 19.149], [3.381, 8.998, 20.563], [1.633, 9.291, 24.698], [8.71, 5.143, 20.99], [6.944, 7.434, 15.646], [3.385, 9.245, 22.743], [10.385, 2.746, 24.328], [1.644, 6.406, 19.54], [1.634, 5.41, 23.228], [1.633, 6.85, 24.752], [10.39, 2.31, 19.088], [7.814, 7.496, 17.705], [6.828, 5.399, 19.26], [7.762, 1.009, 14.9], [3.175, 4.431, 14.942], [2.603, 5.41, 15.185], [6.599, 3.617, 13.127], [2.028, 6.382, 15.444], [8.215, 1.071, 15.953], [5.327, 2.923, 16.787], [1.145, 2.279, 16.503], [3.27, 7.577, 19.068], [0.982, 9.186, 12.945], [8.381, 7.134, 14.637], [9.659, 3.22, 13.45], [9.317, 6.061, 15.706], [1.645, 2.584, 20.9], [6.81, 7.319, 16.939], [5.413, 4.064, 16.692], [9.112, 8.441, 13.782], [8.662, 4.86, 17.454], [8.183, 4.117, 13.65], [1.615, 1.342, 17.018], [8.707, 5.024, 16.219]]}, "structure_after_r2SCAN": {"cell_angstrom": [10.5, 10.5, 30.0], "elements": "O O Si O O O O O O O Si O O O Si Si O O Si Si O O Si Si O O Si O Si Si O Si Si Si Si Si O Si Si O Si O Si O O O O O Si O O O O O O Si O O O O O O O Si O O Si O O O O O Hf O O Hf O O O O O Hf Hf Hf O Hf O O O O Hf O O O Hf O O Hf Hf O O O O O O O Hf O O O Hf Hf Hf O O O O O O O O Hf O O O Hf Hf Hf O Hf O Hf O O Hf O O O O Hf Hf Hf O O O O O O C O O C C C O O Al O O O C O O O Al O C", "tags": "01011101001011010000100101111100011100000000010100001111011111011111100021121221221111222221221111221121121221112112212122112112122221121122122111111111111111111111111", "positions_angstrom": [[8.918, 8.432, 8.426], [3.236, 0.139, 12.353], [9.775, 1.052, 7.192], [7.455, 9.767, 10.071], [0.762, 3.801, 15.938], [5.536, 0.454, 11.176], [4.837, 8.443, 8.024], [8.2, 6.015, 13.258], [6.283, 1.078, 8.64], [0.777, 1.049, 6.605], [4.473, 6.884, 11.558], [5.702, 6.305, 5.596], [1.089, 0.16, 10.817], [4.856, 6.723, 10.002], [7.134, 6.383, 6.468], [1.622, 0.108, 12.335], [3.78, 4.45, 5.341], [2.109, 9.531, 5.48], [1.842, 8.138, 6.322], [5.511, 2.351, 7.994], [8.224, 4.341, 15.5], [2.535, 3.349, 7.295], [4.111, 5.93, 5.992], [7.903, 3.642, 10.378], [6.579, 3.515, 7.772], [10.327, 6.81, 12.016], [0.508, 1.374, 9.955], [3.012, 6.168, 11.748], [10.234, 8.419, 12.416], [8.547, 8.587, 9.994], [4.159, 5.885, 7.616], [8.142, 3.76, 7.494], [2.794, 3.078, 8.864], [0.399, 2.814, 12.54], [2.775, 4.555, 11.532], [8.852, 6.171, 11.735], [8.94, 2.442, 6.893], [2.239, 0.499, 6.178], [9.228, 8.556, 6.836], [8.087, 7.658, 6.066], [5.133, 6.892, 8.459], [8.111, 5.044, 6.469], [3.501, 2.99, 6.03], [4.367, 2.756, 9.063], [4.866, 2.257, 6.52], [10.426, 2.466, 10.999], [2.849, 6.98, 5.673], [4.167, 3.824, 12.004], [3.508, 9.333, 8.354], [3.264, 0.193, 7.46], [6.653, 6.576, 8.01], [2.259, 8.384, 7.891], [8.086, 7.13, 10.656], [9.694, 9.068, 11.023], [1.561, 3.96, 12.425], [4.28, 9.938, 11.342], [0.204, 7.961, 6.378], [2.495, 4.263, 9.947], [7.718, 2.01, 10.587], [5.542, 5.996, 12.385], [4.596, 8.451, 11.944], [1.053, 1.412, 13.125], [8.663, 4.085, 9.005], [6.778, 0.726, 10.152], [3.567, 9.718, 9.902], [6.404, 4.214, 10.621], [5.696, 4.382, 12.1], [1.822, 1.882, 9.21], [8.812, 4.585, 11.39], [9.102, 10.183, 6.583], [2.8, 1.732, 5.248], [9.939, 0.973, 8.812], [10.566, 8.671, 24.169], [5.305, 11.094, 20.935], [10.632, 8.207, 18.869], [7.066, 3.423, 24.171], [7.061, 3.084, 18.932], [1.819, 4.716, 24.543], [3.566, 1.948, 22.782], [5.48, 8.584, 20.356], [10.565, 9.922, 22.585], [3.566, 3.422, 24.169], [5.309, 1.876, 19.318], [10.508, 9.62, 20.387], [10.561, 11.033, 19.01], [8.998, 6.876, 18.992], [8.816, 2.277, 24.596], [3.566, 7.199, 22.784], [7.067, 7.198, 22.783], [8.815, 9.966, 24.543], [8.817, 6.086, 23.071], [8.811, 11.082, 20.927], [10.567, 7.2, 22.78], [1.815, 2.275, 24.594], [1.827, 1.814, 19.323], [5.801, 7.685, 17.278], [3.573, 3.015, 18.926], [10.592, 4.396, 20.466], [3.566, 8.672, 24.171], [5.316, 2.276, 24.595], [1.779, 8.559, 20.75], [8.921, 1.725, 16.885], [10.566, 1.949, 22.783], [5.215, 5.83, 20.911], [3.513, 5.752, 18.907], [5.317, 7.526, 24.595], [5.127, 6.996, 19.156], [7.065, 9.921, 22.587], [10.565, 4.673, 22.589], [7.053, 11.062, 18.951], [7.083, 9.806, 20.504], [8.822, 1.893, 19.304], [7.068, 8.671, 24.17], [3.582, 11.058, 18.984], [1.856, 5.817, 20.945], [5.312, 4.716, 24.544], [8.813, 4.718, 24.545], [8.805, 3.306, 20.73], [7.066, 1.949, 22.784], [5.33, 3.312, 20.736], [8.819, 7.525, 24.596], [5.316, 0.835, 23.07], [8.613, 8.544, 20.262], [1.837, 11.055, 20.914], [3.566, 4.672, 22.586], [3.558, 4.412, 20.462], [7.063, 4.511, 20.44], [1.815, 0.836, 23.068], [5.404, 2.294, 16.827], [5.316, 6.086, 23.071], [5.316, 9.966, 24.544], [8.815, 0.837, 23.07], [7.066, 4.671, 22.588], [0.24, 5.731, 18.968], [3.557, 9.677, 20.415], [1.814, 9.966, 24.542], [8.896, 5.822, 20.828], [7.017, 7.664, 15.454], [3.566, 9.92, 22.586], [10.566, 3.422, 24.171], [1.813, 7.098, 19.332], [1.815, 6.086, 23.071], [1.815, 7.526, 24.596], [10.574, 2.989, 18.931], [8.006, 7.997, 17.423], [6.993, 6.091, 19.135], [7.607, 1.14, 15.041], [2.943, 5.727, 15.46], [2.408, 6.495, 16.141], [6.654, 3.703, 13.19], [1.866, 7.273, 16.83], [8.246, 1.432, 15.964], [5.4, 3.453, 16.639], [1.229, 2.868, 16.419], [3.462, 8.264, 18.922], [1.103, 9.158, 12.866], [8.467, 7.267, 14.534], [9.679, 3.25, 13.466], [9.421, 6.244, 15.615], [1.826, 3.263, 20.748], [6.947, 7.778, 16.746], [5.382, 4.588, 16.458], [9.195, 8.528, 13.637], [8.724, 5.227, 17.456], [8.241, 4.199, 13.719], [1.735, 1.92, 16.885], [8.796, 5.26, 16.221]]}, "run_times": ["melt and quench of 2 cells with the learned potential PET-MAD, 64 runs (167 atoms): 2,160 to 5,905 s each on 4 vCPUs (AMD EPYC, Intel Xeon).", "r²SCAN relaxation, 125 runs (167 atoms): 148 to 845 s each on 16 vCPUs (AMD EPYC, Intel Xeon).", "HSE06 single point, 4 runs (167 atoms): 375 to 515 s each on 16 vCPUs (AMD EPYC)."]}